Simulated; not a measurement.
{"material": "W(110) on CaF₂(110) (fluorite structure)", "family": "metal films on oxides and halides", "design": {"metal": "W(110)", "substrate": "CaF2(110)"}, "interface": "W(110) on CaF₂(110) (fluorite structure)", "metal_structure": "bcc", "model": "A clean film on a clean face, at 0 K. It is strained to a common cell with at least six of its atoms to a layer, and never to a smaller one or a multiple of that, even where the two lattices match, so it usually meets the face at many different sites. The work of adhesion is the work to part them, or twice the metal's surface energy if that is less. The contact angle follows from it by the Young–Dupré equation.", "method": "r²SCAN+rVV10 with PAW at 450 eV, in the DFT code. The learned potential PET-MAD searched for the face's reconstruction and the film's placing, and DFT relaxed the lowest that it found, with the ceramic's lower half held and the film's outer layers rigid. There is no dipole correction. Each material's crystal and surface energy, and an insulator's band edges, were calculated once beforehand, and aren't among this design's timed runs.", "check_against_measurements": {"summary": "The work of adhesion was compared with published wetting, mostly read at second hand (Harding 1970, Ogino 1973, Li 1992, Gladkikh 2015, and others). Nearly all is of liquid drops, whose works were divided by 0.78, the median ratio of the liquids' measured tensions to the calculated surface energies. On 46 pairs, changes were 0.73 J/m² off, against 0.84 for predicting none, but changes of substrate alone were no better than predicting none, and Fe, Co and Ni on silica came out about 1 J/m² too low. So the least change is supported only for a change of metal. A single contact angle, fitted to all pairs, does better, at 0.60. Pairs that reacted in the laboratory were left out, though some are allowed here, such as Ti on MgO. The angle was not scored, and the height and the barrier are unchecked. Three pairs that were found later, on Y₂O₃ and BaTiO₃, were missed by 0.4 to 0.6 J/m², and leave those figures nearly as they are. Only 16 of the listed crystals were compared, so the rest are unchecked, as are films of Sb, Bi and compounds.", "properties": {"work of adhesion": {"bar": "missed, with an error in a change of 0.73 J/m² where at most 0.45 was allowed, and 73% of signs right where 80% were needed", "least_change_taken_as_resolved": "0.8 J/m²"}}, "failed": {"a work of adhesion's change between two substrates": "an error in a change of 0.68 J/m², against a bar of 0.45 and 0.60 for predicting no change"}}, "work_of_adhesion_J_per_m2": 0.73, "work_to_part_J_per_m2": 0.73, "work_to_part_before_sides_relax_J_per_m2": 1.41, "work_to_part_by_PET_MAD_J_per_m2": 0.47, "given_back_as_sides_relax_J_per_m2": {"film": 0.19, "ceramic": 0.49}, "contact_angle_degrees": 145, "metal_surface_energy_J_per_m2": 3.91, "ceramic_surface_energy_mean_of_both_faces_J_per_m2": 0.86, "first_layer_above_highest_ceramic_atom_angstrom": 2.29, "first_layer_to_nearest_ceramic_atom": {"W–F": {"least_angstrom": 2.1, "mean_angstrom": 3.07, "film_atoms": 6, "film_atoms_near_the_least": 2, "near_means_within_angstrom": 0.35}, "W–Ca": {"least_angstrom": 3.11, "mean_angstrom": 3.48, "film_atoms": 6, "film_atoms_near_the_least": 2, "near_means_within_angstrom": 0.35}}, "in_the_top_angstrom_of_a_cell_of_the_bare_face": "2 F and 1 Ca", "area_angstrom2": 41.5, "film_principal_strains": [-0.0108, -0.0108], "angle_as_laid_between_film_shortest_in_plane_bond_and_face_shortest_repeat_degrees": 19.5, "k_mesh": [5, 3, 1], "electron_barrier_with_HSE06_edges_eV": 3.44, "ceramic_HSE06_gap_on_its_mesh_eV": 9.53, "barrier_range_over_the_middle_atoms_eV": 0.68, "barrier_definition": "The bulk's HSE06 conduction edge, lined up on the electrostatic potential at the slab's middle atoms, less the slab's r²SCAN+rVV10 Fermi level. The range is the span of those atoms' line-ups. That span is between single sites of a thin, relaxed slab, and isn't the mean's error. In 173 test designs the innermost atoms alone moved the mean by at most about 0.25 eV.", "bulk_HSE06_and_r2SCAN_edges_seconds_on_16_CPUs": 4, "structure_relaxed_by_PET_MAD": {"cell_angstrom": [[0.0, 5.416, 0.0], [-7.66, 0.0, 0.0], [0.0, 0.0, 28.317]], "elements": ["F", "F", "F", "F", "Ca", "Ca", "F", "F", "F", "F", "Ca", "Ca", "F", "F", "F", "F", "Ca", "Ca", "F", "F", "F", "F", "Ca", "Ca", "F", "F", "F", "F", "Ca", "Ca", "W", "W", "W", "W", "W", "W", "W", "W", "W", "W", "W", "W", "W", "W", "W", "W", "W", "W", "W", "W", "W", "W", "W", "W"], "positions_angstrom": [[-1.915, 4.127, 5.501], [-5.745, 4.127, 5.501], [-1.915, 1.294, 5.5], [-5.745, 1.294, 5.5], [-3.83, 0.002, 5.657], [-0.0, 0.002, 5.657], [-3.83, 1.362, 7.443], [-0.0, 1.362, 7.443], [-3.83, 4.058, 7.443], [-0.0, 4.058, 7.443], [-1.915, 2.71, 7.361], [-5.745, 2.71, 7.361], [-1.915, 4.062, 9.341], [-5.745, 4.062, 9.341], [-1.915, 1.354, 9.341], [-5.745, 1.354, 9.341], [-3.83, 0.0, 9.342], [0.0, 0.0, 9.342], [-3.682, 1.366, 11.32], [-0.183, 1.391, 11.321], [-3.933, 4.059, 11.265], [0.155, 4.068, 11.41], [-1.934, 2.808, 11.214], [-5.717, 2.596, 11.244], [-1.938, 4.15, 13.077], [-4.791, 3.386, 13.82], [-2.06, 1.403, 13.758], [-5.792, 0.842, 12.796], [-3.8, -0.043, 13.144], [-0.175, 0.092, 13.181], [-2.116, 4.175, 16.139], [-2.142, 6.887, 15.915], [-4.724, 6.059, 16.212], [-7.235, 5.101, 16.241], [-4.736, 3.346, 15.851], [-7.255, 7.814, 16.182], [-0.895, 3.283, 18.331], [-0.885, 6.014, 18.333], [-3.425, 5.104, 18.293], [-5.972, 4.207, 18.352], [-3.422, 7.824, 18.295], [-5.964, 6.95, 18.35], [-2.151, 4.208, 20.582], [-2.151, 6.916, 20.582], [-4.704, 6.013, 20.582], [-7.257, 5.11, 20.582], [-4.704, 3.305, 20.582], [-7.257, 7.818, 20.582], [-0.874, 3.305, 22.817], [-0.874, 6.013, 22.817], [-3.428, 5.11, 22.817], [-5.981, 4.208, 22.817], [-3.428, 7.818, 22.817], [-5.981, 6.916, 22.817]]}, "structure_relaxed_by_DFT": {"cell_angstrom": [[0.0, 5.416, 0.0], [-7.66, 0.0, 0.0], [0.0, 0.0, 28.317]], "elements": ["F", "F", "F", "F", "Ca", "Ca", "F", "F", "F", "F", "Ca", "Ca", "F", "F", "F", "F", "Ca", "Ca", "F", "F", "F", "F", "Ca", "Ca", "F", "F", "F", "F", "Ca", "Ca", "W", "W", "W", "W", "W", "W", "W", "W", "W", "W", "W", "W", "W", "W", "W", "W", "W", "W", "W", "W", "W", "W", "W", "W"], "positions_angstrom": [[-1.915, 4.127, 5.501], [-5.745, 4.127, 5.501], [-1.915, 1.294, 5.5], [-5.745, 1.294, 5.5], [-3.83, 0.002, 5.657], [-0.0, 0.002, 5.657], [-3.83, 1.362, 7.443], [-0.0, 1.362, 7.443], [-3.83, 4.058, 7.443], [-0.0, 4.058, 7.443], [-1.915, 2.71, 7.361], [-5.745, 2.71, 7.361], [-1.915, 4.062, 9.341], [-5.745, 4.062, 9.341], [-1.915, 1.354, 9.341], [-5.745, 1.354, 9.341], [-3.83, 0.0, 9.342], [0.0, 0.0, 9.342], [-3.691, 1.369, 11.263], [-0.184, 1.407, 11.262], [-3.922, 4.063, 11.215], [0.131, 4.065, 11.355], [-1.945, 2.795, 11.254], [-5.712, 2.615, 11.279], [-1.948, 4.202, 13.014], [-4.762, 3.348, 13.728], [-2.046, 1.431, 13.633], [-5.807, 0.768, 12.63], [-3.817, -0.025, 13.102], [-0.187, 0.111, 13.118], [-2.118, 4.167, 16.06], [-2.142, 6.882, 15.885], [-4.72, 6.033, 16.126], [-7.232, 5.094, 16.132], [-4.718, 3.31, 15.823], [-7.244, 7.8, 16.092], [-0.883, 3.279, 18.229], [-0.878, 6.002, 18.249], [-3.42, 5.09, 18.209], [-5.97, 4.196, 18.263], [-3.421, 7.808, 18.221], [-5.965, 6.93, 18.247], [-2.145, 4.198, 20.498], [-2.145, 6.906, 20.498], [-4.698, 6.003, 20.498], [-7.252, 5.1, 20.498], [-4.698, 3.295, 20.498], [-7.252, 7.808, 20.498], [-0.869, 3.295, 22.734], [-0.869, 6.003, 22.734], [-3.422, 5.1, 22.734], [-5.975, 4.198, 22.734], [-3.422, 7.808, 22.734], [-5.975, 6.906, 22.734]]}, "notes_on_the_results": {"warnings": ["The ceramic's top, from which the height is taken, is at its highest F, and 0.55 Å above the bare face's. Of the atoms in its outer 1 Å, 2 of 4 F have risen by 0.45 to 0.55 Å and 2 of 4 F have sunk by 0.17 to 0.55 Å. The rest have kept their heights within 0.1 Å."]}, "run_times": ["search of a film's placings with PET-MAD (54 atoms): 45 s on 16 vCPUs (Intel Xeon).", "r²SCAN+rVV10 relaxation of a slab, 5 runs (24 to 54 atoms): 29 to 367 s each on 16 vCPUs (AMD EPYC, Intel Xeon).", "r²SCAN+rVV10 levels of a slab (54 atoms): 37 s on 16 vCPUs (AMD EPYC)."]}